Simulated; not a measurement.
{"formula": "LaCo9Si4", "space_group": "I4/mcm", "property": "magnetic ground state among collinear orders", "method": {"name": "r²SCAN", "program": "dft", "known_error": "On metals of V to Ni other than oxides and halides in our tests, it told rightly whether a magnet has a net moment or is an antiferromagnet in 82 of 96, made strong magnets' net moments 14% too large on average, and gave moments to 13 of 22 that have no magnetic order. Its competing phases and elements may have used one too. Put on one zero, their energies agreed within 0.13 meV per atom in nine of ten, but about one magnetic run in fifty ended in another state."}, "notes": ["The moments are spins alone, and a site's is that within a sphere whose radius is about 0.4 of its atom's shortest bond.", "A label such as Co1 counts that element's sites, in the structure's order.", "The polarisation is averaged over about 0.1 eV.", "Moments that are too large can reverse the polarisation's sign, as they do in iron.", "In our tests r²SCAN made most magnetic metals' net moments too large, a few by over half. A weak moment can be several times too large, and even a large one may not be real."], "caution": "Some of these results are doubtful; see the notes after them.", "values": {"magnetic_order": "ferromagnetic", "kind_of_order_is_decided_in_this_method": true, "net_moment_μB_per_formula_unit": 10.15, "magnetisation_T": 0.68, "site_moments_μB": {"La": -0.08, "Co1": 1.26, "Co2": 1.66, "Co3": 0.87, "Si": -0.05}, "spin_polarisation_at_fermi_level_percent": 45, "list_of_orders": [{"order": "parallel spins", "energy_meV_per_magnetic_atom": 0}, {"order": "spins opposed in none of the Co2–Co2 pairs at 2.28 Å, none of the Co1–Co2 pairs at 2.40 Å, none of the Co1–Co3 pairs at 2.51 Å, half of the Co3–Co3 pairs at 2.55 Å and none of the Co2–Co2 pairs at 2.57 Å", "energy_meV_per_magnetic_atom": 12.6}, {"order": "spins opposed in none of the Co2–Co2 pairs at 2.28 Å, none of the Co1–Co2 pairs at 2.40 Å, none of the Co1–Co3 pairs at 2.51 Å, all of the Co3–Co3 pairs at 2.55 Å and none of the Co2–Co2 pairs at 2.57 Å", "energy_meV_per_magnetic_atom": 23}, {"order": "spins opposed in all of the Co2–Co2 pairs at 2.28 Å, none of the Co1–Co2 pairs at 2.40 Å, none of the Co1–Co3 pairs at 2.51 Å, none of the Co3–Co3 pairs at 2.55 Å and none of the Co2–Co2 pairs at 2.57 Å", "energy_meV_per_magnetic_atom": 123}]}, "structure": {"cell": {"a": 7.725, "c": 11.616}, "sites": [["La", "4a", 0, 0, 0.25], ["Co", "4d", 0, 0.5, 0], ["Co", "16k", 0.0676, 0.1972, 0], ["Co", "16l", 0.1272, 0.6272, 0.3201], ["Si", "16l", 0.1674, 0.6674, 0.1236]], "relaxed_in": "r²SCAN", "starting_structure": "a calculated one from the Materials Project"}, "measured": ["Measurements find no magnetic order, at 2 K, from magnetisation curves, on a polycrystal (Michor et al., arXiv:cond-mat/0309217, 2003)."], "ground_state": {"method": "r²SCAN", "program": "dft", "energy_above_hull_meV_per_atom": 0}, "notes_on_the_results": {"notes": ["By their coarse meshes of k-points, the list's energies can be several meV off.", "This is the lowest state found from 21 collinear starts. The list's distances and energies, per Co, are from rougher runs with fewer k-points, on the structure relaxed from parallel spins. With the full k-points, and relaxed only where that promised a gain, the best other state of short period lies 21 meV per Co higher. An order that turns over less often, as with two layers up and two down, lies closer to parallel spins, at +11.9 meV per Co with the full k-points, but isn't counted as the best other state. The list leaves out further states, from +25 up.", "The minority spin has a gap of 0.10 eV, with the Fermi level within 0.05 eV of its lower edge."]}}